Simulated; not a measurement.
{"formula": "InCrBr6", "space_group": "C2", "property": "orbital make-up of the electronic states", "method": {"name": "r²SCAN+U+rVV10 (U = 1 eV on Cr), with Löwdin's projections of the states", "program": "our DFT code", "known_error": "In our tests on eleven compounds of Cr to Ni, VASP's U, which acts on other orbitals than our DFT code's, gave the d states 1 to 9 points more of the valence edge, in one made the lowest empty state another band's, and moved the d states' centre up by up to 0.4 eV and the anion's p down by up to 0.6 in the five where those were compared, while another choice of orbitals often changes a share by 10 to 60% of itself."}, "notes": ["Our DFT code projects the states on free atoms' orbitals, made orthogonal by Löwdin's method, and our own script averages over energy, so counts and shares are approximate.", "A shell's centre is the mean energy of the middle 80% of its filled states, over all its element's atoms, and its marks are the means around their 10% and 90% points. Its count includes its share of the bonds, so a formally empty shell has one too.", "Energies are from the valence-band top, and states are counted down to −17 eV. A shell may have gaps between its marks, so its centre is a mean and needn't be a level. Weight in a distant band can pull a mark far out, and the centre too.", "The U lowers the filled states of the shell that it acts on and raises the empty ones, so these figures depend on its size.", "The shares of the highest filled and the lowest empty state are means over any states that are degenerate with them. Those within 0.3 eV can differ, since a flatter band nearby can outweigh that state.", "The rest of the states lies in shells that aren't named, such as most elements' outer s, or in no orbital, as between the atoms. Most metals' empty p shells aren't projected on, so their neighbours' counts and shares take in part of that weight.", "These states are calculated without spin–orbit coupling, which would split Br 4p and In 5p.", "The remaining notes are on the crystal's structure and ground state.", "In our tests on five chlorides and bromides, the gap in r²SCAN with a U was up to 1.5 eV too narrow.", "r²SCAN+U+rVV10 can choose the wrong magnetic order, or give one to a crystal that really has none."], "structure": {"cell": {"a": 6.56, "b": 11.345, "c": 6.57, "beta": 108.96}, "sites": [["In", "2a", 0, 0, 0], ["Cr", "2a", 0, 0.6669, 0], ["Br", "4c", 0.2268, 0.8242, 0.2419], ["Br", "4c", 0.2345, 0.664, 0.7632], ["Br", "4c", 0.2379, 0.5129, 0.2396]], "relaxed_in": "r²SCAN+U+rVV10 (U = 1 eV on Cr)", "starting_structure": "a calculated one from the Open Quantum Materials Database"}, "values": {"filled_shells": {"In 5s": {"electrons_per_atom": 0.9, "centre_eV": -5.8, "lower_mark_eV": -13.6, "upper_mark_eV": -3.7}, "In 5p": {"electrons_per_atom": 1.5, "centre_eV": null, "lower_mark_eV": null, "upper_mark_eV": -1.5}, "Cr 3d": {"electrons_per_atom": 4.5, "centre_eV": -2.09, "lower_mark_eV": -3.9, "upper_mark_eV": -0.6}, "Br 4p": {"electrons_per_atom": 5.3, "centre_eV": -1.68, "lower_mark_eV": -3.6, "upper_mark_eV": -0.3}}, "shares_within_0.3_eV_of_the_valence_band_top_percent": {"Br 4p": 94, "Cr 3d": 5, "the rest": 1}, "shares_within_0.3_eV_of_the_conduction_band_bottom_percent": {"Cr 3d": 56, "Br 4p": 39, "In 5p": 1, "the rest": 4}, "shares_of_the_highest_filled_state_percent": {"Br 4p": 97, "Cr 3d": 3}, "shares_of_the_lowest_empty_state_percent": {"Cr 3d": 58, "Br 4p": 37, "In 5p": 1, "the rest": 5}}, "ground_state": {"method": "r²SCAN+U+rVV10", "program": "our DFT code", "energy_above_hull_meV_per_atom": 7, "magnetic_order": "antiferromagnetic"}, "notes_on_the_results": {"notes": ["Part of In 5p lies far down, among the s bands, which pull its lower mark down to −14.2 eV, and can pull its centre too, which comes out at −6.59 eV, so neither is given as a value."]}, "run_times": {"this_property": ["Our DFT code, r²SCAN+U+rVV10 single point with density of states (16 atoms, 48 k-points, 405-point k-mesh for the density of states, spin-polarised): 2.7 min on 16 vCPUs (Intel Xeon)."]}}